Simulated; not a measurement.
{"formula": "CsRbSiTe3", "space_group": "C2/m", "property": "refractive index and optical absorption", "method": {"name": "r²SCAN+rVV10 by independent particles, moved to HSE06's gap, without excitons, local fields, phonons or spin–orbit coupling", "program": "dft", "known_error": "In our tests on 54 crystals with direct gaps over 1.2 eV, it missed the refractive index measured below the gap by 3% on average, while Abbe numbers were about a quarter too high, and absorption near the edge was often only half the measured."}, "notes": ["If p, d or f levels of Te form a band edge, spin–orbit coupling mixes them, which can brighten a weak or forbidden transition, though not one that parity forbids, and can shrink the spread between polarisations.", "The onsets share the error of HSE06's gap. In our tests on 150 semiconductors to which it gave 1 to 4 eV, HSE06 missed the measured gap by 0.3 eV on average, and was up to about 1 eV too narrow in ionic ones.", "Coordinates of k are in the reciprocal axes of the conventional cell.", "The remaining notes are on the crystal's structure and ground state.", "Without spin–orbit coupling, a narrow gap in r²SCAN+rVV10 of a compound of Sb, Te, Hg or Tl can be too wide as well as too narrow."], "caution": "Some of these results are doubtful; see the notes after them.", "values": {"refractive_index_at_long_wavelengths": 2.22, "electronic_permittivity": 4.92, "refractive_index_at_589_nm": 2.41, "refractive_index_at_589_nm_by_polarisation": {"along b": 2.26, "at 6° from a": 2.45, "nearly perpendicular to the ab plane": 2.52}, "birefringence_at_long_wavelengths": 0.158, "birefringence_at_589_nm": 0.262, "abbe_number": null, "onset_of_direct_absorption_at_1_per_μm_eV": 2.17, "onset_above_band_gap_eV": 0.51, "onset_of_direct_absorption_at_10_per_μm_eV": 3.12, "direct_absorption_at_589_nm_per_μm": 0.86, "efficiency_of_an_ideal_solar_cell_0.5_μm_thick_by_direct_absorption_percent": 14.7}, "structure": {"cell": {"a": 14.75, "b": 7.671, "c": 10.776, "beta": 124.48}, "sites": [["Cs", "4i", 0.2, 0, 0.8264], ["Rb", "4i", 0.4115, 0, 0.6329], ["Si", "4i", 0.1196, 0, 0.187], ["Te", "4g", 0, 0.2462, 0], ["Te", "4i", 0.1112, 0, 0.4082], ["Te", "4i", 0.305, 0, 0.2392]], "relaxed_in": "r²SCAN+rVV10", "starting_structure": "a calculated one from the Open Quantum Materials Database"}, "ground_state": {"method": "r²SCAN+rVV10", "program": "dft", "energy_above_hull_meV_per_atom": 6, "magnetic_order": "none"}, "notes_on_the_results": {"notes": ["Every transition is moved up by 0.49 eV, which makes the least direct gap 1.78 eV, as in HSE06. The band gap in HSE06 is 1.67 eV, and without phonons nothing is absorbed between the two.", "The transition across r²SCAN+rVV10's least direct gap, at the zone-boundary point k = (1, 0, −0.5), is forbidden or nearly so: its Kane energy 2|p|²/m is under 0.01 eV. The first transition at that point whose mean Kane energy is 1 eV or more lies 2.31 eV higher.", "Direct absorption that is under 1 per μm, but can still matter in a thick piece, begins at the least direct gap of 1.78 eV.", "Some polarisation reaches 1 per μm at 2.02 eV, and at 2.22 eV all of them do, a spread of 0.20 eV. The first polarisation lies along b and the last at 5° from a, 90° apart. In between, the strongest absorption falls back to 1.1 per μm, at 2.16 eV.", "Up to 9 eV, the mean ε₂, smoothed by 0.1 eV, has peaks of 3.8 at 3.8 eV and 10 at 5.7 eV.", "Light of 589 nm lies above the direct gap, so the index there is the real part of a complex one, which we haven't tested and which can change fast with the wavelength. The mean index rises by 0.1199 from 656 to 486 nm, for an Abbe number of 11.8, which doesn't count, since the crystal absorbs at or near those wavelengths.", "Sunlight (AM1.5G) offers 23.5 mA/cm² above the band gap of 1.67 eV, of which a film 500 nm thick on a mirror, with no reflection at its front, absorbs 11.8 by direct transitions. With only the radiative loss of a perfect absorber with that gap, a film's efficiency would be 14.7%.", "Spin–orbit coupling, which is left out, narrows the least direct gap by 0.07 eV, and may move the onsets by as much."]}, "run_times": {"this_property": ["HSE06 single point with band energies (12 atoms, 36 k-points, bands at 4 k-points): 28 s on 32 vCPUs (Intel Xeon).", "r²SCAN+rVV10 single point with independent-particle optics (12 atoms, 36 k-points, 154 bands, k·p interpolation between the k-points): 2.3 min on 4 vCPUs (Intel Xeon).", "r²SCAN+rVV10 single point with independent-particle optics (12 atoms, 36 k-points, 1 k-point for the optics, 22 empty bands): 38 s on 4 vCPUs (Intel Xeon).", "Together these used 27 vCPU-minutes."]}}